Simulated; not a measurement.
{"formula": "Rb2OsO3", "space_group": "P6_3/m", "property": "refractive index and optical absorption", "method": {"name": "r²SCAN+rVV10 by independent particles, moved to HSE06's gap, without excitons, local fields, phonons or spin–orbit coupling", "program": "dft", "known_error": "We have no test on magnets, and in our tests on 54 other crystals with direct gaps over 1.2 eV, it missed the refractive index measured below the gap by 3% on average."}, "notes": ["In a magnet one shift for all transitions is crude, and those within an ion's own shell, which colour many such crystals, are missing. If p, d or f levels of Os form a band edge, spin–orbit coupling mixes them, which can brighten a weak or forbidden transition, though not one that parity forbids.", "Spin–orbit coupling, which is left out, may change the gap and this spectrum.", "The onsets share the error of HSE06's gap. In our one test on a magnet of a 4d or 5d metal HSE06's gap was about 2 eV wider than the measured one, and in 44 magnetic insulators of 3d metals it missed by 0.7 eV on average.", "The remaining notes are on the crystal's structure and ground state.", "Without a U, the gap in r²SCAN+rVV10 of a compound with moments on an open d shell can be several times too narrow.", "With spin–orbit coupling a gap in r²SCAN+rVV10 is usually too narrow, so it needn't be nearer the real one than the gap without.", "The magnetic orders were compared without spin–orbit coupling, which is strong on Os, and can change which is lowest.", "r²SCAN+rVV10 can choose the wrong magnetic order, or give one to a crystal that really has none."], "structure": {"cell": {"a": 6.592, "c": 7.493}, "sites": [["Rb", "2b", 0, 0, 0], ["Rb", "2c", "1/3", "2/3", 0.25], ["Os", "2d", "2/3", "1/3", 0.25], ["O", "6h", 0.365, 0.1144, 0.25]], "relaxed_in": "r²SCAN+rVV10", "starting_structure": "a calculated one, made by putting other elements into a structure from the Materials Project or the Crystallography Open Database and relaxing it with the learned potential PET-OMat"}, "values": {"refractive_index_at_long_wavelengths": 1.74, "electronic_permittivity": 3.04, "refractive_index_at_589_nm": 1.78, "refractive_index_at_589_nm_by_polarisation": {"across c": 1.81, "along c": 1.72}, "birefringence_at_long_wavelengths": 0.089, "birefringence_at_589_nm": 0.09, "abbe_number": 26, "onset_of_direct_absorption_at_1_per_μm_eV": 3.24, "onset_above_band_gap_eV": 0.01, "onset_of_direct_absorption_at_10_per_μm_eV": 3.26, "direct_absorption_at_589_nm_per_μm": 0, "efficiency_of_an_ideal_solar_cell_0.5_μm_thick_by_direct_absorption_percent": 0.6}, "ground_state": {"method": "r²SCAN+rVV10", "program": "dft", "energy_above_hull_meV_per_atom": 64, "magnetic_order": "antiferromagnetic"}, "notes_on_the_results": {"notes": ["Every transition is moved up by 1.31 eV, which makes the least direct gap 3.24 eV, as in HSE06. That is also its band gap, to within 0.02 eV.", "The transition across r²SCAN+rVV10's least direct gap, at L, is forbidden or nearly so: its Kane energy 2|p|²/m is under 0.01 eV. The first transition at that point whose mean Kane energy is 1 eV or more lies 2.84 eV higher. But absorption is strong just above that gap, so the transition across the least direct gap doesn't describe the edge.", "Up to 10 eV, the mean ε₂, smoothed by 0.1 eV, has peaks of 0.39 at 4.9 eV, 6.0 at 6.4 eV, 7.9 at 7.6 eV and 7.0 at 8.0 eV."]}, "run_times": {"this_property": ["HSE06 single point with band energies (12 atoms, 48 k-points, bands at 4 k-points, spin-polarised): 32 s on 16 vCPUs (AMD EPYC).", "r²SCAN+rVV10 single point with independent-particle optics (12 atoms, 180 k-points, 115 bands, k·p interpolation between the k-points, spin-polarised): 37 s on 16 vCPUs (Intel Xeon).", "r²SCAN+rVV10 single point with independent-particle optics (12 atoms, 180 k-points, 1 k-point for the optics, 31 empty bands, spin-polarised): 36 s on 16 vCPUs (Intel Xeon).", "Together these used 28 vCPU-minutes."]}}